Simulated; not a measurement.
{"formula": "ScSbTe3", "space_group": "Pnma", "property": "Mössbauer parameters", "of": {"nucleus": "121Sb"}, "method": {"name": "r²SCAN+rVV10", "program": "dft", "known_error": "In our tests its isomer shifts missed 16 measured ones by 0.5 mm/s on average, and its quadrupole couplings missed 83 measured ones of various elements, three of them Sb's, by 10% in the median."}, "notes": ["The parameters are for atoms at rest. Velocities are for the γ ray of 37.13 keV. The coupling is eQVzz, for the ground level's tabulated quadrupole moment Q of −543 mb (Stone, IAEA, INDC(NDS)-0833, 2021).", "The isomer shift is against InSb, from the density at the nucleus by a straight line that is fitted to the measured shifts of 16 sites. In our tests that line put InSb itself at +0.47 mm/s, and not at zero. How well it ranks similar crystals hasn't been tested.", "Spin–orbit coupling is left out, which can move the gradients at and beside Sb and Te. In our tests it moved some heavy elements' by next to nothing, and Bi's in Bi₂Se₃ by over half.", "The remaining notes are on the crystal's structure and ground state.", "Without spin–orbit coupling, a narrow gap in r²SCAN+rVV10 of a compound of Sb, Te, Hg or Tl can be too wide as well as too narrow.", "With spin–orbit coupling a gap in r²SCAN+rVV10 is usually too narrow, so it needn't be nearer the real one than the gap without."], "caution": "The crystal's structure or ground state is in some doubt; see the notes after the results.", "values": {"sites": {"Sb": {"isomer_shift_mm_per_s": -5.14, "quadrupole_coupling_mm_per_s": 4.94, "Vzz_1e21_V_per_m2": -11.3, "asymmetry": 0.25, "Vzz_axis": "at 48° to its shortest bond (to Te)"}}}, "structure": {"cell": {"a": 10.54, "b": 4.187, "c": 14.708}, "sites": [["Sc", "4c", 0.1518, 0.25, 0.0357], ["Sb", "4c", 0.047, 0.25, 0.6447], ["Te", "4c", 0.1666, 0.25, 0.4688], ["Te", "4c", 0.2885, 0.25, 0.2102], ["Te", "4c", 0.4944, 0.25, 0.6212]], "relaxed_in": "r²SCAN+rVV10", "starting_structure": "a calculated one from the Alexandria database"}, "ground_state": {"method": "r²SCAN+rVV10", "program": "dft", "energy_above_hull_meV_per_atom": 21, "magnetic_order": "none"}, "notes_on_the_results": {"notes": ["By Löwdin's projections, Sb's valence shell holds 1.89 s and 2.74 p electrons, of which the p orbital along the axis of Vzz holds 1.00 electrons, and the two across it 0.87 each on average. These counts move charge from anions to cations, so they compare only between sites with like neighbours, and to about 0.03 electron. In our tests an imbalance of under 0.2 electron followed the gradient poorly. In a few test crystals an s electron was worth about −19 mm/s of shift, and a p electron +1.", "The remaining notes are on the crystal's structure and ground state.", "The ground state's band edges weren't searched for again with spin–orbit coupling, so its gap with that may be too wide."]}, "run_times": {"this_property": ["r²SCAN+rVV10 single point with electric field gradients (20 atoms, 60 k-points): 14 s on 16 vCPUs (AMD EPYC).", "r²SCAN+rVV10 single point (20 atoms, 60 k-points): 31 s on 16 vCPUs (AMD EPYC).", "Together these used 12 vCPU-minutes."]}}